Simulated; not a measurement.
{"formula": "Ni3Au3Te8", "space_group": "R-3m", "property": "Mössbauer parameters", "of": {"nucleus": "197Au"}, "method": {"name": "r²SCAN+rVV10", "program": "dft", "known_error": "Those of linear gold(I) were 11 to 38% too small, and those of square-planar gold(III) up to 1.9 mm/s off, most of all where the measured one is near zero. These runs use the DFT code's usual PAW data, as the ground state did."}, "notes": ["The hyperfine field rests on the calculated magnetic order, leaves out its orbital and dipolar parts, which can be as large, and isn't given as a value. It has hardly been tested at this nucleus, and may be several times off.", "Spin–orbit coupling is left out, which can move the gradients at and beside Au and Te. In our tests it moved some heavy elements' by next to nothing, and Bi's in Bi₂Se₃ by over half.", "The gradients are those of the magnetic state, whose order, uneven filling of the orbitals or slight distortion can give a site a gradient or an asymmetry that the structure's symmetry forbids."], "caution": "Some of these results are doubtful; see the notes after them.", "structure": {"cell": {"a": 7.761, "c": 19.86}, "sites": [["Ni", "9d", 0.5, 0, 0.5], ["Au", "3a", 0, 0, 0], ["Au", "6c", 0, 0, 0.3681], ["Te", "6c", 0, 0, 0.2343], ["Te", "18h", 0.1528, 0.8472, 0.0945]], "relaxed_in": "r²SCAN+rVV10", "starting_structure": "a calculated one from the Alexandria database"}, "values": {"sites": {"Au1": {"isomer_shift_mm_per_s": null, "quadrupole_splitting_mm_per_s": -0.63, "Vzz_1e21_V_per_m2": -5.9, "asymmetry": 0, "Vzz_axis": "along c", "contact_hyperfine_field_T": null}, "Au2": {"isomer_shift_mm_per_s": null, "quadrupole_splitting_mm_per_s": -1.02, "Vzz_1e21_V_per_m2": -9.61, "asymmetry": 0, "Vzz_axis": "along c (towards a neighbouring Te)", "contact_hyperfine_field_T": null}}}, "ground_state": {"method": "r²SCAN+rVV10", "program": "dft", "energy_above_hull_meV_per_atom": 75, "magnetic_order": "antiferromagnetic", "kind_of_order_is_decided_in_this_method": false}, "notes_on_the_results": {"notes": ["The parameters are for atoms at rest. Velocities are for the γ ray of 77.3 keV. The splitting has the sign of eQVzz, for the ground level's tabulated quadrupole moment Q of +547 mb (Stone, IAEA, INDC(NDS)-0833, 2021). A site's number counts its element's sites in the structure's order.", "At Au1 the isomer shift comes out as +1.61 mm/s.", "At Au1, a coarser mesh of k-points changes the quadrupole splitting by 0.04 mm/s.", "At Au1 the calculation gives a contact hyperfine field of zero.", "At Au2 the isomer shift comes out as +1.72 mm/s.", "At Au2, a coarser mesh of k-points changes the quadrupole splitting by 0.09 mm/s.", "At Au2 the calculation gives a contact hyperfine field of size 1.5 T.", "By Löwdin's projections in the DFT code, Au1's d orbitals hold 9.55 electrons, and dxy + dx²−y² − (dxz + dyz)/2 − dz² is +0.04, with z along the axis of Vzz; Au2's d orbitals hold 9.70 electrons, and dxy + dx²−y² − (dxz + dyz)/2 − dz² is +0.02, with z along the axis of Vzz. These counts move charge from anions to cations, so they compare only between sites with like neighbours, and to about 0.03 electron. A positive imbalance makes Vzz more positive, but uneven p orbitals, which aren't counted, often outweigh it.", "The isomer shift is against a source in Pt, from the density at the nucleus by a straight line that is fitted to the measured shifts of 12 sites. It misses those by nearly a fifth of their range, so the shift isn't given as a value.", "The remaining notes are on the crystal's structure and ground state.", "The magnetic order is undecided, since the lowest states are too close to rank with confidence. Only some starts reach its moments, and DFT often gives such a metal moments that the real one lacks, so this one's may not be real."]}, "run_times": {"this_property": ["r²SCAN+rVV10 single point with electric field gradients (28 atoms, 196 k-points, spin-polarised): 1.9 min on 16 vCPUs (Intel Xeon).", "r²SCAN+rVV10 single point with electric field gradients on a coarser k-mesh as a check (28 atoms, 108 k-points, spin-polarised): 2.3 min on 16 vCPUs (Intel Xeon).", "r²SCAN+rVV10 single point (28 atoms, 200 k-points, spin-polarised): 3.1 min on 16 vCPUs (Intel Xeon).", "Together these used 1.9 vCPU-hours."]}}